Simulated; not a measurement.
{"formula": "Tl2SiS3", "space_group": "C2/m", "property": "Bader charges", "method": {"name": "r²SCAN+rVV10, with Bader's analysis of the density", "program": "our DFT code", "known_error": "In our tests on over 100 crystals, our DFT code's and VASP's mean charges of an element differed by 0.01 e in the median, and by about 0.3 e at most, in perchlorates, where our DFT code's match a calculation with all the electrons."}, "notes": ["Sites are numbered by element in the order of the structure's list, and are given only where an element's atoms differ by 0.05 e or more.", "A Bader charge is not an oxidation state: in a salt it's usually smaller, and in an alloy it also counts how the atoms share the space.", "Our own script averages the atoms' charges, and gives any maximum of the density on a bond between two like atoms of a non-metal or metalloid to those atoms.", "The values leave out spin–orbit coupling.", "The remaining notes are on the crystal's structure and ground state.", "The gap in r²SCAN+rVV10 is typically 20 to 30% too narrow, by our tests.", "With spin–orbit coupling a gap in r²SCAN+rVV10 is usually too narrow, so it needn't be nearer the real one than the gap without."], "caution": "The crystal's structure or ground state is in some doubt; see the notes after the results.", "values": {"mean_charges_e": {"Tl": 0.64, "Si": 2.68, "S": -1.32}, "charges_of_unlike_sites_e": {"S1": -1.4, "S2": -1.28, "S3": -1.28}, "mean_basin_volumes_Å3": {"Tl": 30.0, "Si": 5.7, "S": 30.1}}, "structure": {"cell": {"a": 12.248, "b": 6.602, "c": 9.065, "beta": 121.58}, "sites": [["Tl", "4i", 0.1075, 0, 0.3925], ["Tl", "4i", 0.2999, 0, 0.1755], ["Si", "4i", 0.3891, 0, 0.8236], ["S", "4g", 0, 0.2553, 0], ["S", "4i", 0.201, 0, 0.7711], ["S", "4i", 0.4031, 0, 0.6039]], "relaxed_in": "r²SCAN+rVV10", "starting_structure": "a calculated one from the Open Quantum Materials Database"}, "ground_state": {"method": "r²SCAN+rVV10", "program": "our DFT code", "energy_above_hull_meV_per_atom": 5, "magnetic_order": "none"}, "notes_on_the_results": {"notes": ["The remaining notes are on the crystal's structure and ground state.", "The crystal lies 5 meV per atom above another structure of this formula, one from the Materials Project in space group P-1."]}, "run_times": {"this_property": ["Our DFT code, r²SCAN+rVV10 single point with Bader charges (12 atoms, 120 k-points): 24 s on 16 vCPUs (Intel Xeon)."]}}